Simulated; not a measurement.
{"formula": "MgAg2Au", "space_group": "I-4m2", "property": "optical response and colour of a metal", "method": {"name": "r²SCAN", "program": "dft", "known_error": "In our tests on 21 metals, its reflectance near 633 nm missed the measured one by 4 percentage points in the median, but by 19 to 28 in copper, TiN and AuAl₂, and in an earlier test by 38 in VN."}, "notes": ["The spectrum is that of independent particles, without local fields or spin–orbit coupling. The free electrons' damping isn't calculated, but taken as 0.1 eV. The transitions between bands are smeared by 0.1 eV, and their lifetimes, which would smooth peaks and dips, are left out.", "A reflectance is a flat surface's at normal incidence, and the colour is that of its mirror reflection in daylight. They and ε are means over polarisations. The film is free-standing and has that mean ε, and the sunlight is AM1.5G. The sphere is far smaller than the wavelength, and a value for a range is a mean over photon energy. The dip is the lowest clear local minimum from 390 to 750 nm, and its place is only rough.", "r²SCAN puts the filled d bands of Ag and Au too high, so any transitions from them begin too low, in a true metal by some tenths of an eV.", "The lowest plasmon is taken as the first energy at which ε₁ rises through zero with an ε₂ under 2, or under 5 if that zero is sharp."], "structure": {"cell": {"a": 4.165, "c": 8.007}, "sites": [["Mg", "2a", 0, 0, 0], ["Ag", "2b", 0, 0, 0.5], ["Ag", "2c", 0, 0.5, 0.25], ["Au", "2d", 0, 0.5, 0.75]], "relaxed_in": "r²SCAN", "starting_structure": "a calculated one from the Alexandria database"}, "values": {"unscreened_plasma_energy_of_free_electrons_eV": 8.52, "least_unscreened_plasma_energy_over_polarisations_eV": 8.42, "polarisation_of_plasmon_and_onset": "none, as they are those of the mean ε", "lowest_plasmon_eV": null, "interband_onset_eV": null, "reflectance_percent": {"450 nm": 63, "550 nm": 83, "633 nm": 92, "650 nm": 92}, "permittivity_at_633_nm": {"ε1": -17, "ε2": 3.2}, "dip_in_reflectance": {"wavelength_nm": 480, "reflectance_percent": 58}, "interband_ε2": {"0.5 eV": 35, "0.75 eV": 26, "1 eV": 22, "1.25 eV": 10, "1.5 eV": 5.1, "2 eV": 2.2, "3 eV": 4.4, "5 eV": 3.9}, "plasmonic_quality_−ε1/ε2_at_633_nm": 5.2, "colour_CIELAB": {"L*": 92, "a*": 6, "b*": 14, "C*": 16}, "sunlight_absorbed_by_an_opaque_piece_percent": 15, "daylight_through_a_10_nm_film_percent": 52, "width_of_hyperbolic_range_eV": 0.0, "absorption_of_a_small_sphere_in_water_um2_per_um3": {"400 to 700 nm": 25, "700 to 1350 nm": 0.96}, "mean_interband_ε2_from_800_to_2500_nm": 20}, "ground_state": {"method": "r²SCAN", "program": "dft", "energy_above_hull_meV_per_atom": 41, "magnetic_order": "none"}, "notes_on_the_results": {"notes": ["The free electrons' plasma energy is 8.52 eV (8.4 across c and 8.7 along c). The mean ε₁ first rises through zero at 6.95 eV, but with an ε₂ of 2.3 that is too damped to count as a plasmon. With such a loss a zero counts only if its width is under a fifth of its energy, and this one's width is more than that energy. The mean ε has no plasmon up to 23 eV.", "Up to 8 eV, the mean ε₂ of the transitions between bands has local peaks of 7.9 at 2.7 eV and 4.7 at 4.6 eV. It is already over 1 at 0.3 eV, the lowest energy that is looked at, so no onset is given.", "Between 0.5 and 5 eV, a small sphere of it in water absorbs with its most prominent peak at 3.43 eV, where its cross-section for each volume is 107 μm² per μm³ and ε is −3.6 + 3.4i for the polarisation that absorbs most. The sphere's plasmon needs ε₁ near −3.5 and a small ε₂.", "From 6.88 eV to 6.98 eV, ε₁ is negative for one polarisation and positive for another. But to count as hyperbolic it has to be larger in size than ε₂ in both, and no such range is 0.05 eV wide. Within that stretch it comes nearest at 6.93 eV, where ε is −0.04 + 2.2i across c and 0.04 + 2.3i along c."]}, "run_times": {"this_property": ["r²SCAN single point with independent-particle optics (4 atoms, 864 k-points, 57 bands, k·p interpolation between the k-points): 59 s on 4 vCPUs (Intel Xeon)."]}}